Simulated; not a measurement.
{"reaction": "[LaH3]2 → 2 LaH3", "what": "Splitting the dimer of lanthanum trihydride, in the gas", "about": "Each species is calculated as one uncharged molecule in vacuum, in its lowest form found, whatever its form in a real solid, liquid or vapour. Molecules are chosen to fill series, and some have never been made.", "series": ["Splitting the dimer of MH3, in the gas", "Splitting the dimer of LaZ3, in the gas"], "method": {"program": "The DFT code, in Gaussian basis sets, with all electrons and scalar relativity (X2C).", "structures": "Shapes, conformers and spins were searched with the learned potential OrbMol-v2. The lowest few of each spin were then relaxed in PBE0-D3(BJ), which also gave the harmonic vibrations. That used x2c-TZVPPall on C and H, and the energies' basis on other atoms.", "energies": "Single points on those structures, each with a search for lower electronic states, in x2c-TZVPPall (quadruple zeta from K on) with added diffuse functions, and with no counterpoise correction. Open shells are unrestricted, and so is a singlet where that lowers it. Each species has the spin that is lowest in ωB97M-V, which is the main method. ωB97M(2) is a double hybrid.", "CCSD(T)": "On restricted Hartree–Fock orbitals, in x2c-TZVPPall, plus MP2's change on going to x2c-QZVPPall with added diffuse functions. Hf to Hg instead have cc-pwCVTZ-PP and cc-pwCVQZ-PP, with core potentials. The valence is correlated, with any shells just under it, and the rest is frozen. It isn't extrapolated to a complete basis.", "thermal_terms": "An ideal gas at 1 bar, of rigid rotors with PBE0-D3(BJ)'s unscaled harmonic vibrations. The entropy of modes under about 100 cm⁻¹ is damped by Grimme's formula. Only one conformer counts, so entropies and free energies of floppy molecules are rough. All the methods share these terms, and the spin–orbit shift.", "charges_and_bond_orders": "Intrinsic charges and spin populations come from the DFT code's own form of intrinsic atomic orbitals, and bond orders are Wiberg–Mayer indices in similar orbitals.", "spin_orbit_coupling": "Its shift is that of self-consistent two-component PBE0, in a triple-zeta basis with spin–orbit core potentials on heavy atoms. A light degenerate radical has its first-order lowering instead, and a free F, Cl or Br atom has its hydride's shift plus that lowering (an atom's from the DFT code's built-in PBE atom)."}, "check_against_measurements": "This reaction counts as unchecked, as the check had too few cases like it. On 20 measured enthalpies of splitting dimers (halides of Li, Na, K, Al, Ga, In, Sn and Fe, and Al2Me6), ωB97M-V is off by a mean of 5 kJ/mol (3.1%), and passes the marks that were set beforehand.", "check_of_the_search": "Of 139 random reactions that were searched again, with 2.5 times the effort and other random starts, 0 of 263 species and 2 of 32 saddles came out over 4 kJ/mol lower. The largest fall in a barrier was 41 kJ/mol (13%). The reaction enthalpies moved by a mean of 0.1 kJ/mol (0.04%). That leaves out 1 whose repeat hadn't ended.", "products_less_reactants": {"enthalpy_at_298_K_kJ_per_mol": {"ωB97M-V": 292.5, "PBE0-D3(BJ)": 305.6, "r²SCAN-D4": 310.2, "ωB97M(2)": 305.7, "CCSD(T)": 298.5}, "agreement": "The 5 values agree on its sign. They span 18 kJ/mol, or 6% of ωB97M-V's.", "its_parts_kJ_per_mol": {"ωB97M-V electronic energy": 307.1, "spin–orbit shift": -0.4, "PBE0-D3(BJ) zero-point energy": -21.4, "heating to 298 K": 7.3}, "PBE0-D3(BJ)_entropy_at_298_K_J_per_mol_K": 185, "ωB97M-V_Gibbs_energy_at_1_bar_kJ_per_mol": {"298 K": 237, "500 K": 200, "700 K": 163}, "D3(BJ)_dispersion's_part_of_PBE0's_value_kJ_per_mol": 7.7}, "ceilings_on_the_rate": {"method": "A rough ceiling, as no path was searched: the equilibrium constant, times the rate at which the two products would rejoin if every collision of hard spheres 5 Å across did so, and at most kT/h. A barrier to rejoining, a change of spin or the need to line up makes the real rate lower, perhaps by powers of ten. It's the forward rate alone, in the high-pressure limit, so a small molecule at a reactor's pressure can be far slower, and a surface far faster. The rates aren't checked against measurements, and an error of 10 kJ/mol changes one 8-fold at 300 °C. The methods share their entropies, whose error can be tenfold too, and isn't in the spread.", "200 °C": {"log10_of_the_rate_per_s": {"ωB97M-V": -13.2, "PBE0-D3(BJ)": -14.7, "r²SCAN-D4": -15.2, "ωB97M(2)": -14.7, "CCSD(T)": -13.9}, "spread_across_methods_in_powers_of_ten": 2.0, "in_ωB97M-V": {"set_by": "the products' parting", "ΔH_kJ_per_mol": 293, "log10_of_the_prefactor_of_exp(−ΔH/RT)_per_s": 19.1}}, "300 °C": {"log10_of_the_rate_per_s": {"ωB97M-V": -7.6, "PBE0-D3(BJ)": -8.8, "r²SCAN-D4": -9.3, "ωB97M(2)": -8.8, "CCSD(T)": -8.2}, "spread_across_methods_in_powers_of_ten": 1.6, "in_ωB97M-V": {"set_by": "the products' parting", "ΔH_kJ_per_mol": 293, "log10_of_the_prefactor_of_exp(−ΔH/RT)_per_s": 19.0}}, "400 °C": {"log10_of_the_rate_per_s": {"ωB97M-V": -3.7, "PBE0-D3(BJ)": -4.7, "r²SCAN-D4": -5.1, "ωB97M(2)": -4.7, "CCSD(T)": -4.2}, "spread_across_methods_in_powers_of_ten": 1.4, "in_ωB97M-V": {"set_by": "the products' parting", "ΔH_kJ_per_mol": 292, "log10_of_the_prefactor_of_exp(−ΔH/RT)_per_s": 18.9}}}, "species": [{"species": "[LaH3]2", "name": "lanthanum trihydride dimer", "formula": "H6La2", "spin": "singlet", "starts_relaxed": {"by the learned potential": 56, "by DFT, until clearly higher": 5}, "in_PBE0-D3(BJ)": {"bonds_to_the_centre": [{"ligand": "H", "count": 4, "binds": "bridging", "distances_Å": {"La–H": [2.251, 2.254]}, "sum_of_those_bonds'_orders": 0.92, "ligand's_intrinsic_charge_e": -0.24}, {"ligand": "H", "count": 2, "distances_Å": {"La–H": 2.12}, "bond_order": 0.83, "relaxed_force_constant_N_per_m": 98, "ligand's_intrinsic_charge_e": -0.34}], "angles_degrees": {"H–La–H": [65, 99, 131]}, "distance_between_the_centres_Å": 2.935, "bond_order_between_the_centres": 0.65, "centre's_charge_e": {"intrinsic": 0.83, "Bader": 1.82}, "dipole_moment_D": 0.01, "highest_filled_level_eV": -6.38, "orbital_gap_eV": 4.59, "zero_point_energy_kJ_per_mol": 86.0, "entropy_at_298_K_J_per_mol_K": 311, "strongest_harmonic_infrared_bands_[cm⁻¹,km/mol]": [[334, 497], [580, 72], [1100, 1436], [1112, 1721], [1271, 2470]], "atoms_Å": "La 0.000 0.000 0.000; H -1.622 1.206 0.999; H -0.515 0.450 -2.147; H 1.541 -1.197 0.830; La -2.135 1.655 -1.147; H -2.104 -0.534 -0.610; H -3.676 2.852 -1.976; H -0.031 2.189 -0.535"}}, {"species": "LaH3", "name": "lanthanum trihydride", "formula": "H3La", "spin": "singlet", "starts_relaxed": {"by the learned potential": 16, "by DFT, until clearly higher": 3}, "in_PBE0-D3(BJ)": {"bonds_to_the_centre": [{"ligand": "H", "count": 3, "distances_Å": {"La–H": 2.088}, "bond_order": 0.9, "relaxed_force_constant_N_per_m": 107, "ligand's_intrinsic_charge_e": -0.34}], "angles_degrees": {"H–La–H": [112]}, "centre's_charge_e": {"intrinsic": 1.02, "Bader": 1.9}, "dipole_moment_D": 4.4, "highest_filled_level_eV": -6.7, "orbital_gap_eV": 4.85, "zero_point_energy_kJ_per_mol": 32.3, "entropy_at_298_K_J_per_mol_K": 248, "strongest_harmonic_infrared_bands_[cm⁻¹,km/mol]": [[304, 508], [516, 246], [1326, 2284], [1412, 116]], "atoms_Å": "La 0.000 0.000 0.000; H -0.195 -0.584 -1.995; H 1.987 0.389 0.509; H -0.886 -1.373 1.300"}}], "notes_on_the_results": {"remarks": ["The dimer is bridged by 4 H."]}, "run_times": ["search over shapes, conformers and spins, with the learned potential OrbMol-v2, 2 runs (4 to 8 atoms): 14 to 44 s each on 4 vCPUs (AMD EPYC).", "PBE0-D3(BJ) relaxations and vibrations, in the DFT code, 2 runs (4 to 8 atoms): 132 to 744 s each on 4 vCPUs (AMD EPYC).", "single points in four functionals, with PBE0's charges and bond orders, in the DFT code, 2 runs (4 to 8 atoms): 42 to 181 s each on 4 vCPUs (AMD EPYC).", "PBE0 single points without and with spin–orbit coupling, in the DFT code, 2 runs (4 to 8 atoms): 7 to 9 s each on 4 vCPUs (AMD EPYC).", "CCSD(T) in a triple-zeta basis, and MP2 in a quadruple-zeta one, in the DFT code (8 atoms): 61 s on 16 vCPUs (AMD EPYC).", "CCSD(T) in a triple-zeta basis, and MP2 in a quadruple-zeta one, in the DFT code (4 atoms): 12 s on 8 vCPUs (AMD EPYC)."]}